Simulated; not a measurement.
{"formula": "BaTe3O7", "space_group": "P2_1/c", "property": "Bader charges", "method": {"name": "r²SCAN, with Bader's analysis of the density", "program": "our DFT code", "known_error": "In our tests on over 100 crystals, our DFT code's and VASP's mean charges of an element differed by 0.01 e in the median, and by about 0.3 e at most, in perchlorates, where our DFT code's match a calculation with all the electrons."}, "notes": ["Sites are numbered by element in the order of the structure's list, and are given only where an element's atoms differ by 0.05 e or more.", "A Bader charge is not an oxidation state: in a salt it's usually smaller, and in an alloy it also counts how the atoms share the space.", "Our own script averages the atoms' charges, and gives any maximum of the density on a bond between two like atoms of a non-metal or metalloid to those atoms.", "The values leave out spin–orbit coupling.", "The remaining notes are on the crystal's structure and ground state.", "The gap in r²SCAN is typically 20 to 30% too narrow, by our tests."], "structure": {"cell": {"a": 10.303, "b": 5.29, "c": 15.704, "beta": 121.15}, "sites": [["Ba", "4e", 0.0803, 0.2404, 0.3949], ["Te", "4e", 0.2356, 0.2281, 0.2079], ["Te", "4e", 0.3129, 0.7399, 0.1066], ["Te", "4e", 0.4235, 0.6952, 0.9074], ["O", "4e", 0.063, 0.2145, 0.7118], ["O", "4e", 0.1585, 0.5236, 0.0961], ["O", "4e", 0.1585, 0.0285, 0.0886], ["O", "4e", 0.2441, 0.7293, 0.4725], ["O", "4e", 0.2569, 0.6279, 0.7692], ["O", "4e", 0.3959, 0.1456, 0.4343], ["O", "4e", 0.4198, 0.1156, 0.6202]], "relaxed_in": "r²SCAN", "starting_structure": "a measured one from the Crystallography Open Database"}, "values": {"mean_charges_e": {"Ba": 1.71, "Te": 2.34, "O": -1.25}, "charges_of_unlike_sites_e": {"Te1": 2.31, "Te2": 2.32, "Te3": 2.38}, "mean_basin_volumes_Å3": {"Ba": 25.0, "Te": 18.1, "O": 14.8}}, "ground_state": {"method": "r²SCAN", "program": "our DFT code", "energy_above_hull_meV_per_atom": 0, "magnetic_order": "none"}, "run_times": {"this_property": ["Our DFT code, r²SCAN single point with Bader charges (44 atoms, 60 k-points): 35 s on 16 vCPUs (AMD EPYC)."]}}